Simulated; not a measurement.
{"formula": "Ag2In2SiSe6", "space_group": "Cc", "property": "surface energy and band edges", "of": {"face": "(1 0 0)", "terminations": ["half a plane of In, with AgSe2 at 2.14 Å beneath it as cut", "half a plane of In, with Se at 0.11 Å beneath it as cut"]}, "method": {"name": "r²SCAN+rVV10 on a slab", "program": "dft"}, "notes": ["The cut leaves half of one plane on each side, and a face that ends in a whole plane can have very different values.", "The cut breaks 4.2 Ag–Se (2.65 to 2.70 Å) and 4.2 In–Se (2.61 to 2.65 Å) bonds per nm², for the two new faces together.", "The slab's two sides differ, so its energy and stress are their means, and any pair of numbers is in the order of the terminations.", "The slab is bare and stoichiometric. A learned potential (PET-OMat) chose its cut and starting positions, from which r²SCAN+rVV10 relaxed it, with its middle held.", "The remaining notes are on the crystal's structure and ground state.", "r²SCAN+rVV10 puts Cu's and Ag's filled d levels too high, so such a compound's gap is typically 0.6 to 1.1 eV too narrow, and can close."], "caution": "Some of these results are doubtful; see the notes after them.", "structure": {"cell": {"a": 12.702, "b": 7.45, "c": 12.642, "beta": 109.45}, "sites": [["Ag", "4a", 0, 0.0918, 0], ["Ag", "4a", 0.2013, 0.2931, 0.6633], ["In", "4a", 0.0198, 0.4047, 0.3087], ["In", "4a", 0.3376, 0.0598, 0.0079], ["Si", "4a", 0.2723, 0.2356, 0.25], ["Se", "4a", 0.0107, 0.2617, 0.494], ["Se", "4a", 0.1962, 0.0058, 0.8043], ["Se", "4a", 0.1976, 0.2674, 0.0619], ["Se", "4a", 0.2285, 0.4796, 0.335], ["Se", "4a", 0.392, 0.2391, 0.6214], ["Se", "4a", 0.4598, 0.2466, 0.2946]], "relaxed_in": "r²SCAN+rVV10", "starting_structure": "a calculated one from the Materials Project", "slab": {"atoms": 44, "thickness_A": 12.0, "surface_cell": {"a": 7.45, "b": 12.64, "gamma": 90.0}}}, "values": {"mean_surface_energy_J_per_m2": null, "ionisation_energy_eV": null, "electron_affinity_eV": null}, "ground_state": {"method": "r²SCAN+rVV10", "program": "dft", "energy_above_hull_meV_per_atom": 0, "magnetic_order": "none"}, "notes_on_the_results": {"notes": ["More than 3.5 Å below the face, neighbouring atoms move 1.5 Å against each other as the slab relaxes, so it may no longer be a piece of this crystal. So its figures are unreliable, and none is given as a value."], "on_the_method": {"known_error": "None applies, since it gives no value."}}, "run_times": {"this_property": ["The learned potential PET-OMat, first guess at the structure, which DFT may not use (22 atoms): 9 s on 4 vCPUs (AMD EPYC).", "The learned potential PET-OMat, screening and relaxations of candidate slabs, 5 runs (at most 128 atoms): from 68 s (1 face) to 6.0 min (14 faces) on 16 vCPUs, summing to 13 min.", "r²SCAN+rVV10 single point, 35 runs: from 17 s (22 atoms, 48 k-points) to 15 min (132 atoms, 20 k-points, cell with vacuum) on 16 vCPUs, summing to 1.7 h.", "r²SCAN+rVV10 relaxation in a fixed cell, 3 runs (44 atoms, 6 k-points, cell with vacuum): from 65 s (7 steps) to 91 s (9 steps) on 16 vCPUs (AMD EPYC), summing to 3.7 min.", "r²SCAN+rVV10 single point with band energies, 2 runs (22 atoms, bands at 1 k-point): 14 s (32 k-points) and 14 s (30 k-points) on 16 vCPUs (AMD EPYC).", "HSE06 single point (22 atoms, 30 k-points): 42 s on 32 vCPUs (AMD EPYC).", "Together these used 33 vCPU-hours.", "These runs were for 9 cuts of its faces together."]}}